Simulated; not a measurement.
{"formula": "B4C", "space_group": "Cm", "property": "the elastic constants, and the bulk, shear and Young's moduli", "method": {"name": "small strains, starting from the crystal as relaxed in PBE+D3", "program": "our DFT code", "run_in": "PBE+D3", "as_run": ["Our DFT code strained the relaxed crystal, in PBE+D3."], "by_quantity": ["elastic constant C₁₁, elastic constant C₁₂, elastic constant C₁₃, elastic constant C₃₃, elastic constant C₄₄, elastic constant C₆₆: PBE+D3; in the model cell's axes, which needn't be the real crystal's"], "in_general": "The cell is strained slightly along each independent direction, its atoms are relaxed, and the elastic constants are read from the stresses, in the ground state's own method and magnetic order. The moduli are Hill's means for a dense polycrystal at 0 K. They say how a perfect crystal gives at first, and nothing of when it yields or breaks. Our DFT code, VASP or ABINIT gives the forces and stresses, and our own scripts fit the constants to them. Outside our DFT code they also relax the atoms, and they correct VASP's stress for its cutoff.", "caveats": ["Real boron carbide has mostly B₁₁C icosahedra and C–B–C chains, and is rhombohedral because the C takes different places in different icosahedra. In this ordered monoclinic model it always takes the same."]}, "notes": ["Our DFT code strained the relaxed crystal, in PBE+D3."], "structure": {"cell": {"a": 8.72, "b": 5.572, "c": 5.022, "beta": 118.74}, "sites": [["B", "2a", 0, 0, 0], ["B", "2a", 0.1848, 0, 0.657], ["B", "2a", 0.3828, 0, 0.6309], ["B", "2a", 0.6935, 0, 0.8074], ["B", "4b", 0.0245, 0.1625, 0.3244], ["B", "4b", 0.1324, 0.2568, 0.1182], ["B", "4b", 0.2505, 0.2544, 0.5139], ["B", "4b", 0.3564, 0.161, 0.3033], ["C", "2a", 0.1966, 0, 0.9941], ["C", "2a", 0.5717, 0, 0.9232], ["C", "2a", 0.8184, 0, 0.7002]], "relaxed_in": "PBE+D3", "starting_structure": "a calculated one from the Materials Project"}, "values": {"bulk_modulus_in_GPa": 243, "shear_modulus_in_GPa": 202, "Young's_modulus_in_GPa": 474}, "notes_on_the_results": {"notes": ["Elastic constants in GPa (atoms relaxed under strains of about 1%, x along a and y in the plane of a and b): C₁₁ = 505, C₁₂ = 103, C₁₃ = 93.9, C₂₂ = 551, C₂₃ = 91.6, C₃₃ = 564, C₄₄ = 204, C₅₅ = 195, C₆₆ = 189, C₁₅ = −33.7, C₂₅ = 55.8, C₃₅ = 36.2, C₄₆ = 36.6.", "A polycrystal, by Hill's mean: bulk modulus 243 GPa, shear modulus 202 GPa, Young's modulus 474 GPa, Poisson's ratio 0.17."]}, "run_times": {"this_calculation": ["Our DFT code, PBE+D3 relaxation in a fixed cell for the elastic constants, 9 runs (15 atoms, 180 k-points): from 4 s (2 steps) to 43 s (5 steps) on 16 vCPUs (Intel Xeon), summing to 3.2 min."]}}